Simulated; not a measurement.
{"formula": "LuPt2B", "space_group": "P6_222", "property": "relaxed structure and formation energy", "method": {"name": "r²SCAN", "program": "our DFT code", "known_error": "On alloys and other crystals with few anions or none in our tests, it missed measured formation enthalpies by 0.05 eV per atom and volumes by 1.5% on average. Its competing phases and elements may have used one too. Put on one zero, their energies agreed within 0.13 meV per atom in nine of ten, but about one magnetic run in fifty ended in another state."}, "notes": ["A learned potential took the relaxation's first steps, and DFT finished it. No distortion of lower symmetry was looked for, except any that an order of spins or orbitals brings, so the crystal may be unstable against one.", "The values with spin–orbit coupling rest on a further run, with no atom moved. All the others leave it out. In our tests on six compounds, our DFT code and VASP differed by 0.01 eV per atom on average in the coupling's effect on the formation energy.", "The hull is built from a list of measured and predicted phases of these elements, in the same method. Most of those were relaxed by a learned potential and then loosely by DFT, which in a few left the potential's cell as it was.", "In our tests the cohesive energies of 22 transition metals missed by 0.4 eV per atom on average, and a compound carries its elements' errors in proportion.", "The states at the Fermi level are averaged over about 0.1 eV.", "The formation energy is relative to hcp Lu (ferromagnetic in r²SCAN, unlike the real metal; the moments lower it by about 25 meV per atom), fcc Pt and α-rhombohedral B.", "Our list of phases has no other structure of this formula, so none was compared."], "structure": {"cell": {"a": 5.248, "c": 7.929}, "sites": [["Lu", "3c", 0.5, 0, 0], ["Pt", "6i", 0.1521, 0.3042, 0], ["B", "3d", 0.5, 0, 0.5]], "relaxed_in": "r²SCAN", "before_relaxation": {"source": "a calculated one from the Materials Project", "space_group": "P6_222", "cell": {"a": 5.242, "c": 7.928}, "sites": [["Lu", "3c", 0.5, 0, 0], ["Pt", "6i", 0.1519, 0.3038, 0], ["B", "3d", 0.5, 0, 0.5]]}}, "values": {"formation_energy_eV_per_atom": -1.076, "energy_above_hull_meV_per_atom": 0, "cohesive_energy_eV_per_atom": 6.55, "band_gap_eV": 0.0, "states_at_fermi_level_per_eV_per_atom": 0.19, "unenhanced_sommerfeld_coefficient_mJ_per_K2_per_mol_of_atoms": 0.44, "density_g_per_cm3": 15.17, "volume_Å3_per_atom": 15.76, "magnetic_order": "none", "formation_energy_with_spin_orbit_eV_per_atom": -1.054, "band_gap_with_spin_orbit_eV": 0.0, "states_at_fermi_level_with_spin_orbit_per_eV_per_atom": 0.15, "dimensions_of_bonding": 3, "is_polar": false, "nearest_neighbours_Å": {"Pt–B": 2.06, "Lu–B": 2.94}, "neighbours": {"Lu": "4 B at 2.94 Å and 10 Pt (4 at 2.97, 4 at 3.08 and 2 at 3.16 Å)", "Pt": "2 B at 2.06 Å (129° apart), 5 Pt (1 at 2.77, 2 at 2.98 and 2 at 3.17 Å) and 5 Lu (2 at 2.97, 2 at 3.08 and 1 at 3.16 Å)", "B": "4 Pt at 2.06 Å and 4 Lu at 2.94 Å [BPt₄Lu₄ triangular dodecahedron]"}, "shortest_distances_of_other_pairs_Å": {"Lu–Lu": 3.72}, "lowest_mixture_of_other_formulas": [{"formula": "Lu2Pt6B", "space_group": "Fm-3m", "share_of_atoms": 0.614, "formation_energy_eV_per_atom": -1.064, "structure_is_by_analogy": true}, {"formula": "LuB4", "space_group": "P4/mbm", "share_of_atoms": 0.227, "formation_energy_eV_per_atom": -0.597, "structure_is_from": "the Materials Project"}, {"formula": "Lu3Pt4", "space_group": "R-3", "share_of_atoms": 0.159, "formation_energy_eV_per_atom": -1.325, "structure_is_from": "the Materials Project"}], "energy_above_that_mixture_meV_per_atom": -77}, "notes_on_the_results": {"notes": ["The relaxed crystal is itself among the listed phases, one from the Materials Project, and the Materials Project or the COD lists a sample in its space group.", "No lower state came from starting with parallel spins.", "It has no gap, as the valence and conduction bands overlap, by at least 0.27 eV.", "With spin–orbit coupling it has no gap, as the valence and conduction bands overlap by at least 0.29 eV. Without it there is none, as they overlap by at least 0.27 eV. The two overlaps come from different k-points, so a change in them needn't all be the coupling's."]}, "run_times": {"relaxation_and_ground_state": ["Our DFT code, r²SCAN single point, 5 runs (12 atoms): from 16 s (245 k-points, light settings) to 31 s (700 k-points) on 4 vCPUs (AMD EPYC), summing to 1.9 min.", "Our DFT code, r²SCAN relaxation (12 atoms, 245 k-points, 5 steps): 10 s on 16 vCPUs (AMD EPYC).", "Our DFT code, r²SCAN single point with band energies, 2 runs (12 atoms, 320 k-points): 20 s (bands at 129 k-points) and 31 s (bands at 328 k-points) on 16 vCPUs (AMD EPYC).", "Our DFT code, r²SCAN single point with band energies, 2 runs (12 atoms, 320 k-points): 25 s (bands at 24 k-points) and 29 s (bands at 44 k-points) on 4 vCPUs (AMD EPYC).", "Our DFT code, r²SCAN single point with density of states (12 atoms, 144 k-points, 1,152-point k-mesh for the density of states): 37 s on 4 vCPUs (AMD EPYC).", "Our DFT code, r²SCAN+SOC single point with density of states (12 atoms, 144 k-points, 1,152-point k-mesh for the density of states): 47 s on 16 vCPUs (AMD EPYC).", "Our DFT code, r²SCAN+SOC single point with band energies (12 atoms, 144 k-points, bands at 11 k-points): 26 s on 16 vCPUs (AMD EPYC).", "Together these used 50 vCPU-minutes."]}}